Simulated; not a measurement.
{"material": "Tl(0001) on TiSi-ended Ti₅Si₃(0001) (Mn₅Si₃ structure)", "family": "metal films on silicides and a germanide", "design": {"metal": "Tl(0001)", "substrate": "Ti5Si3(0001):TiSi"}, "interface": "Tl(0001) on TiSi-ended Ti₅Si₃(0001) (Mn₅Si₃ structure)", "metal_structure": "hcp", "model": "A clean film on a clean face, at 0 K. It is strained to a common cell with at least six of its atoms to a layer, and never to a smaller one or a multiple of that, even where the two lattices match, so it usually meets the face at many different sites. The work of adhesion is the work to part them, or twice the metal's surface energy if that is less. The contact angle follows from it by the Young–Dupré equation.", "method": "r²SCAN+rVV10 with PAW at 450 eV, in the DFT code. The learned potential PET-MAD searched for the face's reconstruction and the film's placing, and DFT relaxed the lowest that it found, with the ceramic's lower half held and the film's outer layers rigid. There is no dipole correction. Each material's crystal and surface energy, and an insulator's band edges, were calculated once beforehand, and aren't among this design's timed runs.", "check_against_measurements": {"summary": "No measurement of wetting was found for these crystals, so the values are unchecked. On insulating oxides and halides, the same method's changes were 0.73 J/m² off, against 0.84 for predicting none.", "properties": {}}, "warnings": ["This face's ending names its highest atoms, or an ionic crystal's highest cation, which needn't make up its whole outer plane."], "work_of_adhesion_J_per_m2": 0.94, "work_to_part_J_per_m2": 1.26, "work_to_part_before_sides_relax_J_per_m2": 1.39, "work_to_part_by_PET_MAD_J_per_m2": 1.15, "given_back_as_sides_relax_J_per_m2": {"film": 0.08, "ceramic": 0.05}, "contact_angle_degrees": 0, "metal_surface_energy_J_per_m2": 0.47, "ceramic_surface_energy_mean_of_both_faces_J_per_m2": 2.35, "first_layer_above_highest_ceramic_atom_angstrom": 2.47, "first_layer_to_nearest_ceramic_atom": {"Tl–Ti": {"least_angstrom": 2.8, "mean_angstrom": 3.08, "film_atoms": 13, "film_atoms_near_the_least": 8, "near_means_within_angstrom": 0.35}, "Tl–Si": {"least_angstrom": 2.89, "mean_angstrom": 3.11, "film_atoms": 13, "film_atoms_near_the_least": 10, "near_means_within_angstrom": 0.35}}, "in_the_top_angstrom_of_a_cell_of_the_bare_face": "3 Si and 3 Ti", "area_angstrom2": 143.5, "film_principal_strains": [0.0232, 0.0232], "angle_as_laid_between_film_shortest_in_plane_bond_and_face_shortest_repeat_degrees": 16.1, "k_mesh": [3, 3, 1], "crystals": ["Ti₅Si₃ is indexed in P63/mcm, with a = 7.432 Å, c = 5.100 Å, as DFT relaxed it. It started from the Crystallography Open Database's entry 1541130, which PET-MAD relaxed first."], "structure_relaxed_by_PET_MAD": {"cell_angstrom": [[0.0, 12.872, 0.0], [-11.148, 6.436, 0.0], [0.0, 0.0, 30.757]], "elements": ["Ti", "Ti", "Ti", "Ti", "Ti", "Ti", "Ti", "Ti", "Ti", "Si", "Si", "Si", "Si", "Si", "Si", "Si", "Si", "Si", "Ti", "Ti", "Ti", "Ti", "Ti", "Ti", "Ti", "Ti", "Ti", "Ti", "Ti", "Ti", "Ti", "Ti", "Ti", "Si", "Si", "Si", "Si", "Si", "Si", "Si", "Si", "Si", "Ti", "Ti", "Ti", "Ti", "Ti", "Ti", "Ti", "Ti", "Ti", "Ti", "Ti", "Ti", "Ti", "Ti", "Ti", "Si", "Si", "Si", "Si", "Si", "Si", "Si", "Si", "Si", "Ti", "Ti", "Ti", "Ti", "Ti", "Ti", "Ti", "Ti", "Ti", "Ti", "Ti", "Ti", "Ti", "Ti", "Ti", "Si", "Si", "Si", "Si", "Si", "Si", "Si", "Si", "Si", "Ti", "Ti", "Ti", "Ti", "Ti", "Ti", "Tl", "Tl", "Tl", "Tl", "Tl", "Tl", "Tl", "Tl", "Tl", "Tl", "Tl", "Tl", "Tl", "Tl", "Tl", "Tl", "Tl", "Tl", "Tl", "Tl", "Tl", "Tl", "Tl", "Tl", "Tl", "Tl", "Tl", "Tl", "Tl", "Tl", "Tl", "Tl", "Tl", "Tl", "Tl", "Tl", "Tl", "Tl", "Tl", "Tl", "Tl", "Tl", "Tl", "Tl", "Tl", "Tl", "Tl", "Tl", "Tl", "Tl", "Tl", "Tl"], "positions_angstrom": [[-1.921, 6.431, 14.25], [-9.384, 6.436, 14.32], [-5.643, 12.872, 14.368], [-0.899, 1.56, 14.373], [-8.326, 14.438, 14.257], [-4.607, 7.974, 14.341], [-8.319, 11.337, 14.337], [-4.617, 4.885, 14.362], [-0.909, 11.316, 14.254], [-10.343, 12.895, 14.334], [-6.663, 6.435, 14.382], [-2.919, 12.874, 14.426], [-2.258, 3.916, 14.413], [-9.709, 16.774, 14.317], [-5.956, 10.324, 14.366], [-9.683, 8.995, 14.36], [-5.981, 15.402, 14.422], [-2.246, 8.953, 14.315], [-11.168, 10.737, 13.306], [-7.422, 4.28, 13.309], [-3.705, 10.749, 13.308], [-3.721, 2.147, 13.351], [-11.15, 15.015, 13.259], [-7.435, 8.58, 13.316], [-9.273, 12.874, 11.85], [-5.551, 6.439, 11.884], [-1.851, 12.868, 11.882], [-2.791, 4.841, 11.874], [-10.233, 17.72, 11.844], [-6.52, 11.292, 11.879], [-10.234, 8.022, 11.876], [-6.512, 14.477, 11.876], [-2.8, 8.025, 11.843], [-0.778, 6.433, 11.866], [-8.212, 6.436, 11.912], [-4.503, 12.881, 11.925], [-1.475, 2.538, 11.932], [-8.9, 15.425, 11.875], [-5.188, 8.987, 11.924], [-8.905, 10.328, 11.92], [-5.178, 3.896, 11.925], [-1.478, 10.326, 11.872], [-3.717, 2.147, 10.617], [-0.001, 8.583, 10.587], [-7.433, 8.584, 10.608], [-0.002, 4.279, 10.603], [-7.424, 4.296, 10.603], [-3.729, 10.733, 10.603], [-1.859, 6.436, 9.332], [-9.29, 6.436, 9.332], [-5.575, 12.872, 9.332], [-0.929, 1.608, 9.332], [-8.36, 14.48, 9.332], [-4.644, 8.044, 9.332], [-8.36, 11.264, 9.332], [-4.644, 4.828, 9.332], [-0.929, 11.264, 9.332], [-10.346, 12.872, 9.332], [-6.63, 6.436, 9.332], [-2.915, 12.872, 9.332], [-2.259, 3.912, 9.332], [-9.69, 16.784, 9.332], [-5.974, 10.348, 9.332], [-9.69, 8.96, 9.332], [-5.974, 15.396, 9.332], [-2.259, 8.96, 9.332], [-0.0, 4.291, 8.001], [-7.432, 4.291, 8.001], [-3.716, 10.727, 8.001], [-3.715, 2.145, 8.001], [-11.147, 15.017, 8.001], [-7.431, 8.581, 8.001], [-9.306, 12.872, 6.938], [-5.59, 6.436, 6.938], [-1.874, 12.872, 6.938], [-2.779, 4.813, 6.937], [-10.21, 17.685, 6.937], [-6.494, 11.249, 6.937], [-10.21, 8.06, 6.937], [-6.494, 14.496, 6.937], [-2.778, 8.06, 6.937], [-0.793, 6.436, 6.653], [-8.224, 6.436, 6.653], [-4.509, 12.872, 6.653], [-1.461, 2.531, 6.653], [-8.893, 15.404, 6.653], [-5.177, 8.968, 6.653], [-8.893, 10.341, 6.656], [-5.178, 3.904, 6.656], [-1.462, 10.341, 6.656], [-3.717, 2.146, 5.5], [-0.001, 8.582, 5.5], [-7.433, 8.582, 5.5], [-11.147, 10.727, 5.5], [-7.431, 4.291, 5.5], [-3.715, 10.727, 5.5], [-4.611, 13.248, 17.133], [-4.834, 16.641, 17.088], [-8.034, 17.388, 16.633], [-11.678, 18.466, 16.959], [-5.849, 20.289, 17.059], [-9.293, 20.728, 17.012], [-1.86, 15.134, 17.098], [-7.173, 23.42, 17.037], [-10.764, 23.961, 16.61], [-2.728, 19.275, 16.958], [-7.935, 13.758, 16.969], [-11.176, 27.904, 16.512], [-3.574, 23.034, 16.627], [-2.893, 11.877, 19.649], [-3.804, 15.25, 19.807], [-7.177, 16.173, 19.637], [-10.525, 17.214, 19.69], [-4.665, 18.77, 19.783], [-7.971, 19.697, 19.752], [-11.452, 20.671, 19.783], [-5.535, 22.366, 19.74], [-9.1, 23.202, 19.714], [-12.482, 24.166, 19.625], [-6.497, 25.677, 19.815], [-9.965, 26.654, 19.627], [-2.172, 21.331, 19.637], [-4.599, 13.53, 22.499], [-5.457, 16.996, 22.499], [-8.887, 17.986, 22.499], [-12.317, 18.976, 22.499], [-6.314, 20.462, 22.499], [-9.744, 21.452, 22.499], [-2.027, 16.006, 22.499], [-7.172, 23.927, 22.499], [-10.602, 24.917, 22.499], [-2.884, 19.471, 22.499], [-8.029, 14.52, 22.499], [-11.459, 28.383, 22.499], [-3.742, 22.937, 22.499], [-3.17, 12.045, 25.257], [-4.028, 15.511, 25.257], [-7.458, 16.501, 25.257], [-10.888, 17.491, 25.257], [-4.885, 18.976, 25.257], [-8.315, 19.966, 25.257], [-11.745, 20.957, 25.257], [-5.743, 22.442, 25.257], [-9.173, 23.432, 25.257], [-12.603, 24.422, 25.257], [-6.6, 25.908, 25.257], [-10.03, 26.898, 25.257], [-2.313, 21.452, 25.257]]}, "structure_relaxed_by_DFT": {"cell_angstrom": [[0.0, 12.872, 0.0], [-11.148, 6.436, 0.0], [0.0, 0.0, 30.757]], "elements": ["Ti", "Ti", "Ti", "Ti", "Ti", "Ti", "Ti", "Ti", "Ti", "Si", "Si", "Si", "Si", "Si", "Si", "Si", "Si", "Si", "Ti", "Ti", "Ti", "Ti", "Ti", "Ti", "Ti", "Ti", "Ti", "Ti", "Ti", "Ti", "Ti", "Ti", "Ti", "Si", "Si", "Si", "Si", "Si", "Si", "Si", "Si", "Si", "Ti", "Ti", "Ti", "Ti", "Ti", "Ti", "Ti", "Ti", "Ti", "Ti", "Ti", "Ti", "Ti", "Ti", "Ti", "Si", "Si", "Si", "Si", "Si", "Si", "Si", "Si", "Si", "Ti", "Ti", "Ti", "Ti", "Ti", "Ti", "Ti", "Ti", "Ti", "Ti", "Ti", "Ti", "Ti", "Ti", "Ti", "Si", "Si", "Si", "Si", "Si", "Si", "Si", "Si", "Si", "Ti", "Ti", "Ti", "Ti", "Ti", "Ti", "Tl", "Tl", "Tl", "Tl", "Tl", "Tl", "Tl", "Tl", "Tl", "Tl", "Tl", "Tl", "Tl", "Tl", "Tl", "Tl", "Tl", "Tl", "Tl", "Tl", "Tl", "Tl", "Tl", "Tl", "Tl", "Tl", "Tl", "Tl", "Tl", "Tl", "Tl", "Tl", "Tl", "Tl", "Tl", "Tl", "Tl", "Tl", "Tl", "Tl", "Tl", "Tl", "Tl", "Tl", "Tl", "Tl", "Tl", "Tl", "Tl", "Tl", "Tl", "Tl"], "positions_angstrom": [[-1.886, 6.442, 14.219], [-9.346, 6.44, 14.33], [-5.606, 12.869, 14.379], [-0.913, 1.596, 14.385], [-8.35, 14.467, 14.22], [-4.625, 8.003, 14.329], [-8.335, 11.313, 14.332], [-4.647, 4.858, 14.365], [-0.917, 11.286, 14.22], [-10.343, 12.901, 14.33], [-6.666, 6.435, 14.359], [-2.92, 12.871, 14.426], [-2.261, 3.923, 14.408], [-9.709, 16.778, 14.322], [-5.959, 10.323, 14.353], [-9.682, 8.999, 14.34], [-5.98, 15.404, 14.423], [-2.253, 8.953, 14.322], [-11.17, 10.74, 13.277], [-7.427, 4.275, 13.278], [-3.707, 10.744, 13.284], [-3.719, 2.145, 13.327], [-11.153, 15.02, 13.236], [-7.435, 8.583, 13.289], [-9.274, 12.877, 11.82], [-5.552, 6.438, 11.847], [-1.85, 12.87, 11.844], [-2.79, 4.841, 11.836], [-10.233, 17.715, 11.82], [-6.517, 11.284, 11.847], [-10.232, 8.026, 11.848], [-6.515, 14.475, 11.84], [-2.798, 8.03, 11.82], [-0.773, 6.437, 11.846], [-8.206, 6.434, 11.912], [-4.498, 12.88, 11.924], [-1.475, 2.542, 11.926], [-8.905, 15.427, 11.846], [-5.188, 8.99, 11.913], [-8.909, 10.325, 11.914], [-5.18, 3.891, 11.92], [-1.479, 10.324, 11.849], [-3.716, 2.145, 10.614], [-0.002, 8.583, 10.578], [-7.432, 8.582, 10.604], [0.001, 4.28, 10.599], [-7.423, 4.299, 10.598], [-3.729, 10.732, 10.6], [-1.859, 6.436, 9.332], [-9.29, 6.436, 9.332], [-5.575, 12.872, 9.332], [-0.929, 1.608, 9.332], [-8.36, 14.48, 9.332], [-4.644, 8.044, 9.332], [-8.36, 11.264, 9.332], [-4.644, 4.828, 9.332], [-0.929, 11.264, 9.332], [-10.346, 12.872, 9.332], [-6.63, 6.436, 9.332], [-2.915, 12.872, 9.332], [-2.259, 3.912, 9.332], [-9.69, 16.784, 9.332], [-5.974, 10.348, 9.332], [-9.69, 8.96, 9.332], [-5.974, 15.396, 9.332], [-2.259, 8.96, 9.332], [-0.0, 4.291, 8.001], [-7.432, 4.291, 8.001], [-3.716, 10.727, 8.001], [-3.715, 2.145, 8.001], [-11.147, 15.017, 8.001], [-7.431, 8.581, 8.001], [-9.306, 12.872, 6.938], [-5.59, 6.436, 6.938], [-1.874, 12.872, 6.938], [-2.779, 4.813, 6.937], [-10.21, 17.685, 6.937], [-6.494, 11.249, 6.937], [-10.21, 8.06, 6.937], [-6.494, 14.496, 6.937], [-2.778, 8.06, 6.937], [-0.793, 6.436, 6.653], [-8.224, 6.436, 6.653], [-4.509, 12.872, 6.653], [-1.461, 2.531, 6.653], [-8.893, 15.404, 6.653], [-5.177, 8.968, 6.653], [-8.893, 10.341, 6.656], [-5.178, 3.904, 6.656], [-1.462, 10.341, 6.656], [-3.717, 2.146, 5.5], [-0.001, 8.582, 5.5], [-7.433, 8.582, 5.5], [-11.147, 10.727, 5.5], [-7.431, 4.291, 5.5], [-3.715, 10.727, 5.5], [-4.468, 13.263, 17.139], [-5.113, 16.612, 17.122], [-8.209, 17.508, 16.709], [-11.711, 18.711, 16.852], [-5.992, 20.336, 17.037], [-9.36, 20.916, 17.052], [-1.939, 15.408, 17.097], [-7.117, 23.527, 17.05], [-10.762, 24.103, 16.654], [-2.935, 19.2, 16.845], [-7.862, 13.78, 16.889], [-11.218, 27.946, 16.555], [-3.528, 23.003, 16.697], [-2.935, 11.913, 19.623], [-3.873, 15.303, 19.747], [-7.254, 16.243, 19.605], [-10.625, 17.221, 19.533], [-4.66, 18.886, 19.696], [-7.983, 19.666, 19.683], [-11.469, 20.633, 19.675], [-5.572, 22.444, 19.687], [-9.206, 23.25, 19.647], [-12.556, 24.22, 19.533], [-6.611, 25.736, 19.718], [-9.986, 26.696, 19.542], [-2.203, 21.34, 19.518], [-4.53, 13.459, 22.299], [-5.388, 16.925, 22.299], [-8.818, 17.915, 22.299], [-12.248, 18.905, 22.299], [-6.245, 20.39, 22.299], [-9.675, 21.38, 22.299], [-1.958, 15.934, 22.299], [-7.103, 23.856, 22.299], [-10.533, 24.846, 22.299], [-2.815, 19.4, 22.299], [-7.96, 14.449, 22.299], [-11.39, 28.312, 22.299], [-3.673, 22.866, 22.299], [-3.101, 11.974, 25.058], [-3.959, 15.439, 25.058], [-7.389, 16.43, 25.058], [-10.819, 17.42, 25.058], [-4.816, 18.905, 25.058], [-8.246, 19.895, 25.058], [-11.676, 20.885, 25.058], [-5.674, 22.37, 25.058], [-9.104, 23.361, 25.058], [-12.534, 24.351, 25.058], [-6.531, 25.836, 25.058], [-9.961, 26.826, 25.058], [-2.244, 21.38, 25.058]]}, "work_of_adhesion_is_capped": "The calculated work to part is larger than the metal's own work of cohesion, so the work of adhesion is the latter. The work to part is the interface's, and a margin of under about 0.1 J/m² doesn't settle which would break first.", "run_times": ["search of a film's placings with PET-MAD (148 atoms): 98 s on 16 vCPUs (AMD EPYC).", "r²SCAN+rVV10 relaxation of a slab (148 atoms): 250 s on 60 vCPUs (AMD EPYC).", "r²SCAN+rVV10 relaxation of a slab, 4 runs (52 to 96 atoms): 79 to 699 s each on 16 vCPUs (AMD EPYC, Intel Xeon)."]}